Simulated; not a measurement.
{"title": "Dissociative adsorption, on bare β-Si₃N₄(0001): Ta(NMe₂)₅ dissociates at its bond to NMe₂", "sort": "dissociative adsorption", "process": "Steps of this sort occur in chemical vapour and atomic layer deposition. These molecules and this surface are one of many combinations that were calculated for comparison, and need not be a working process.", "equation": "Ta(NMe₂)₅ → Ta(NMe₂)₄* + NMe₂*", "notation": "A star marks what is bound to the surface. NMe₂ is dimethylamido.", "surface": "bare β-Si₃N₄(0001)", "molecules": ["Ta(NMe₂)₅, pentakis(dimethylamido)tantalum (PDMAT)"], "series": [{"series": "on several surfaces: Ta(NMe₂)₅ dissociates at its bond to NMe₂", "what_changes": "the surface", "here": "bare β-Si₃N₄(0001)"}], "method": {"slab": "The slab was cut from the bulk crystal, with five atomic planes. Its lowest layers are held at the bulk's places, and their cut bonds are capped with H. Its top was annealed with the learned potential PET-MAD-S 1.6, and r²SCAN+rVV10 then chose among several forms. The cell has r²SCAN+rVV10's own lattice constants. This is the cleaved face, whose threefold Si and twofold N atoms have states in the gap. The crystal's own narrow channels run straight through the slab, to its held back. For this record DFT relaxed all but the 60 held atoms of the slab's 123 (Si₄₅N₆₀H₁₈), in a periodic cell of 13.16 by 13.16 Å at 120° (1.50 nm²) that is 27.5 Å high. Any DFT that went into making the slab beforehand, as for its lattice constants, was done in our DFT code, another plane-wave PAW code.", "dft": "Plane-wave PAW DFT in VASP 6.6.1, with a cutoff of 500 eV, the Γ point alone, Gaussian smearing of 0.01 eV and a dipole correction. Each gas is one molecule in a box, at the same cutoff. The PAW datasets are VASP's C_GW_new, H_GW, N_GW_new, Si and Ta_sv_GW, whose projectors are applied in real space on slabs. Structures were converged on r²SCAN+rVV10's own forces, to 0.03 eV/Å unless a doubt says otherwise, by our optimiser, in which a learned potential only chooses the next point, or for some of this step's minima by a preconditioned L-BFGS on DFT's forces alone. Each energy is then a single point from a fresh start, with its total moment held at a whole number. Where a closed shell on a slab had orbitals that polarise easily, or a narrow gap, a start with opposed moments was tried too, and a triplet if that won, if the gap was narrow or, in r²SCAN+rVV10, if one atom had filled and empty levels close together. A molecule with a small gap was tried at other total moments. Other methods began from r²SCAN+rVV10's moments, and on a slab kept an open shell's total. The lowest state is given, and that search can miss a lower one. The values in HSE06-D3(BJ), rev-vdW-DF2 and RPBE are such single points on r²SCAN+rVV10's structures, and not those methods' own minima or saddles. RPBE has no dispersion term, so can put a state that dispersion binds, as it does a large adsorbed molecule, far too high. Short launches in RPBE start each run, seed its spins, and print the charges of r²SCAN+rVV10's orbitals, which they then hold still. Their energies and forces, of which VASP can warn, aren't used.", "search": "Paths were searched with the potential PET-MAD (PET-MAD-S 1.6, learned from r²SCAN without spin), with D3(BJ) added. From 12 choices of reacting atoms it relaxed 224 poses with the bonds half made, tried to climb from 36 of them to saddles, and drove the bonds from 52 other starts, and found 4 paths, repeats included. The choices were of these sorts: with the molecule's Ta brought to an N atom bonded to two Si, and its N to a Si atom bonded to three N, across the bond between those; with the molecule's Ta brought to an N atom bonded to two Si, and its N to a Si atom bonded to three N; with the molecule's Ta brought to an N atom bonded to three Si, and its N to a Si atom bonded to three N, across the bond between those; with the molecule's Ta brought to an N atom bonded to three Si, and its N to a Si atom bonded to three N. A second learned potential made 171 further searches for saddles and relaxed 200 poses of the adsorbed gas. 4 of the lowest paths were then tried in DFT. The record gives one that runs downhill from the gas if there is one, and otherwise the lowest, preferring those without side reactions. Each saddle has a negative curvature in DFT, and was followed down on both sides. A lower path, or another reaction altogether, may exist. Any barrier between the gas and the path's start wasn't searched for in DFT.", "zero_point_terms": "They are harmonic, from the vibrations of 15 atoms at and around the reacting bonds, with all the others held. Each is for r²SCAN+rVV10's own states, and needn't suit a method whose value is between others. None is given for a value whose free molecule isn't wholly among those atoms. DFT's are from central differences of 0.03 Å, which soften the turning of an X–H, so that a free H₂'s or HF's reads up to about 200i cm⁻¹. "}, "known_errors": ["This sort of step missed our check against measurements. Against 2 measured activation energies of water's and methanol's sticking on Si(001), with zero-point terms added, r²SCAN+rVV10 was off by 0.45 eV on average (123% of their mean size), and too low in each. On the same structures the error was 0.27 eV (74%) in HSE06-D3(BJ), 0.33 eV (92%) in rev-vdW-DF2, 0.15 eV (40%) in RPBE. An apparent activation energy of sticking is only a rough measure of the saddle's energy from the gas. No precursor was checked. These checks, and any counts of repeated searches, are from calculations in our DFT code, another code. On our DFT code's structures for 81 cases, VASP's barriers and energies differed from that code's by a mean 0.016 eV in r²SCAN+rVV10 (1.4% of their mean size), by 0.009 eV or less in HSE06-D3(BJ) and RPBE (under 1%), and by 0.031 eV in rev-vdW-DF2 (3%). In the 38 quickest of 64 cases that were repeated whole, r²SCAN+rVV10's values differed by a median 0.013 eV (1%). But three of those searches ended with another path or site, and had values up to fourfold, or 1.5 eV, apart.", "In 97 random steps of this kind, searched with one potential, a second search with twice the tries found a path more than 0.1 eV lower, or one with no barrier, in 16, where barriers averaged 0.9 eV. Three slower ones hadn't ended, and neither search can find a mechanism that wasn't among its routes.", "In our DFT code, a finer k-mesh moved barriers and reaction energies by under 0.01 eV on average (under 1%), and by 0.17 eV at most.", "Energies are electronic ones, extrapolated to no smearing, with no zero-point, thermal or entropy terms and no spin–orbit coupling. They hold for this slab and coverage, and the slab's size wasn't varied for this case."], "doubts": ["Some of these results are doubtful; see the notes after them."], "reacting_bonds": {"site_and_mechanism": "with the molecule's Ta brought to an N atom bonded to two Si, and its N to a Si atom bonded to three N", "bonds_to_form": ["Ta124–N101", "N135–Si86"], "bonds_to_break": ["Ta124–N135"]}, "outcome": "One saddle was found on the path. The path's largest rise is from intermediate 1 to the path's end.", "values": [{"quantity": "barrier, for a part of the step", "definition": "The energy of the saddle less that of the adsorbed complex. The path itself starts 0.08 eV above the latter, and no barrier between those two was calculated.", "eV": {"r²SCAN+rVV10": 0.35, "HSE06-D3(BJ)": 0.35, "rev-vdW-DF2": 0.37, "RPBE": 0.98}}, {"quantity": "saddle's energy from the gas, for a part of the step", "definition": "The energy of the saddle less that of the reactants apart. It's negative where the saddle lies below the gas's level.", "eV": {"r²SCAN+rVV10": -2.74, "HSE06-D3(BJ)": -3.02, "rev-vdW-DF2": -2.4, "RPBE": 0.7}, "agreement": "The slab's 3 methods with dispersion agree on the sign, and span 0.62 eV, or 23% of r²SCAN+rVV10's value. RPBE, without dispersion, has the opposite sign to r²SCAN+rVV10."}, {"quantity": "reverse barrier, for a part of the step, with further reactions", "definition": "The energy of the saddle less that of intermediate 1. It isn't that of the equation as written, since other bonds have changed too (in intermediate 1, Si93–N144 formed, and Ta124–N144 parted).", "eV": {"r²SCAN+rVV10": 1.05, "HSE06-D3(BJ)": 1.06, "rev-vdW-DF2": 0.94, "RPBE": 0.46}}, {"quantity": "largest rise, with further reactions", "definition": "Each method's own largest rise from one state to a later one, between the reactants and the products, among the states that it calculated. In r²SCAN+rVV10 it's from intermediate 1 to the path's end. It isn't that of the equation as written, since other bonds have changed too (in intermediate 1, Si93–N144 formed, and Ta124–N144 parted).", "eV": {"r²SCAN+rVV10": 0.83, "HSE06-D3(BJ)": 0.82, "rev-vdW-DF2": 0.7, "RPBE": 0.98}}, {"quantity": "adsorption energy", "definition": "The energy of the adsorbed complex less that of the reactants apart. It's negative where the gas binds, before it reacts. Only places near the reacting sites were searched.", "eV": {"r²SCAN+rVV10": -3.09, "HSE06-D3(BJ)": -3.37, "rev-vdW-DF2": -2.77, "RPBE": -0.28}, "agreement": "The slab's 3 methods with dispersion agree on the sign, and span 0.60 eV, or 19% of r²SCAN+rVV10's value. RPBE, without dispersion, has the same sign as r²SCAN+rVV10."}, {"quantity": "reaction energy", "definition": "The energy of the path's end less that of the reactants apart. It's negative where the step releases energy. The product is the minimum in which this path ends, and may not be the lowest.", "eV": {"r²SCAN+rVV10": -2.96, "HSE06-D3(BJ)": -3.26, "rev-vdW-DF2": -2.65, "RPBE": 0.54}, "agreement": "The slab's 3 methods with dispersion agree on the sign, and span 0.61 eV, or 21% of r²SCAN+rVV10's value. RPBE, without dispersion, has the opposite sign to r²SCAN+rVV10."}, {"quantity": "reaction energy to the lowest product found", "definition": "The same equation's energy, to the lowest product found, which DFT relaxed from a like state that this or another case had reached on the same face. This case's series take this value. In it Si85 is bonded to N99, N79, N94 and N144; Si86 is bonded to N97, N135, N80 and N95; Si89 is bonded to N83, N95, N101 and N126; Si93 is bonded to N103, N78, N96 and N162; N99 is bonded to Si85, Si72 and Ta124; N101 is bonded to Si89, Si65 and Ta124; N103 is bonded to Si93, Si67 and Ta124; Ta124 is bonded to N153, N101, N99, N103, N162, N144 and N126; N126 is bonded to C127, C125, Si89 and Ta124; N135 is bonded to C136, C134 and Si86; N144 is bonded to C143, C145, Si85 and Ta124; N162 is bonded to C161, C163, Si93 and Ta124.", "eV": {"r²SCAN+rVV10": -8.87, "HSE06-D3(BJ)": -9.43, "rev-vdW-DF2": -8.26, "RPBE": -4.11}, "agreement": "The slab's 3 methods with dispersion agree on the sign, and span 1.17 eV, or 13% of r²SCAN+rVV10's value. RPBE, without dispersion, has the same sign as r²SCAN+rVV10."}], "notes": ["Where two minima follow each other on the path, the saddle between them wasn't located. They can differ in conformation or in bonding.", "No rate is given, since the barrier or the vibrations that were calculated don't support one.", "HSE06-D3(BJ)'s exact exchange is on VASP's coarser grid (PRECFOCK = Fast). "], "states": {"about": "All of these are r²SCAN+rVV10's, unless a key names another method. An atom's number is its place in the cell, and a bonded neighbour is any atom within about 1.3 times the sum of the covalent radii, which at a saddle can be a mere contact. Energies count from the surface before the step, with any arriving gas far away. An imaginary wavenumber is from DFT's curvature along a direction that the optimiser's model gave, so its size is roughly a lower limit. A slab's gap and edges are those of the whole thin slab at its k-points, surface states and underside included, so they aren't the material's own. Where a molecule has no bound empty level, its LUMO is a state of its box. The dipole is the whole cell's, and is positive where its positive end is on top. Bader's charges are from VASP's smooth valence density, in basins that critic2 found, and in tests lay up to 0.23 e from those of our DFT code (about 6% of Si's, and 10% of H's). ", "in_order": [{"state": "the surface before the step", "is": "a minimum", "bonded_neighbours_Å": {"Si86": "N97 1.60, N80 1.70, N95 1.74", "N101": "Si89 1.60, Si65 1.68"}, "bader_charges_e": {"Si86": 2.91, "N101": -2.15}, "gap_eV": {"r²SCAN+rVV10": 2.87, "HSE06-D3(BJ)": 3.77}, "band_edges_from_the_vacuum_eV": {"r²SCAN+rVV10": {"highest_filled": -6.21, "lowest_empty": -3.34}, "HSE06-D3(BJ)": {"highest_filled": -6.76, "lowest_empty": -2.99}}, "dipole_e_Å": -1.16}, {"state": "the arriving gas", "is": "a molecule of TaC₁₀H₃₀N₅", "lengths_Å": {"Ta124–N135": 2.04}, "bonded_neighbours_Å": {"Ta124": "N153 1.99, N126 2.03, N162 2.03, N135 2.04, N144 2.04", "N135": "C136 1.44, C134 1.45, Ta124 2.04"}, "bader_charges_e": {"Ta124": 2.56, "N135": -1.27}, "homo_lumo_gap_eV": {"r²SCAN+rVV10": 3.61, "HSE06-D3(BJ)": 4.43}}, {"state": "the adsorbed complex", "is": "a minimum off the path, the lowest that was found with the gas whole and none of the step's bonds parted, which may lie at another site", "energy_eV": -3.09, "lengths_Å": {"Ta124–N135": 1.98, "N126–Si89": 1.84, "H160–Si86": 1.89}, "bonded_neighbours_Å": {"Si86": "N97 1.62, N80 1.70, N95 1.73, H160 1.89", "Si89": "N101 1.63, N83 1.78, N95 1.81, N126 1.84", "Ta124": "N144 1.97, N153 1.98, N135 1.98, N162 2.04, N126 2.43", "N126": "C127 1.49, C125 1.49, Si89 1.84, Ta124 2.43", "N135": "C136 1.45, C134 1.46, Ta124 1.98", "H160": "C154 1.14, Si86 1.89"}, "bader_charges_e": {"Si86": 2.94, "Si89": 3.04, "Ta124": 2.54, "N126": -1.49, "N135": -1.27, "H160": -0.12, "sum over the atoms from the gas": 0.07}, "gap_eV": {"r²SCAN+rVV10": 2.5, "HSE06-D3(BJ)": 3.39}, "dipole_e_Å": 0.56, "other_bonds_since_the_reactants": "Si86–H160 and Si89–N126 formed"}, {"state": "the path's start", "is": "a minimum", "energy_eV": -3.01, "lengths_Å": {"Ta124–N101": 2.51, "N135–Si86": 1.88, "Ta124–N135": 2.41}, "other_bonds_since_the_reactants": "Si89–C127 and Si93–H148 formed"}, {"state": "the saddle", "is": "a saddle", "energy_eV": -2.74, "lengths_Å": {"Ta124–N101": 2.35, "N135–Si86": 1.84, "Ta124–N135": 2.8}, "angles_deg": {"N135–Ta124–N101": 78, "Ta124–N135–Si86": 116}, "bonded_neighbours_Å": {"Si86": "N97 1.64, N80 1.79, N95 1.80, N135 1.84", "N101": "Si89 1.67, Si65 1.74, Ta124 2.35", "Ta124": "N144 2.01, N162 2.02, N153 2.03, N126 2.08, N101 2.35", "N135": "C134 1.49, C136 1.50, Si86 1.84"}, "bader_charges_e": {"Si86": 3.04, "N101": -2.18, "Ta124": 2.59, "N135": -1.45, "sum over the atoms from the gas": -0.04}, "gap_eV": {"r²SCAN+rVV10": 2.24, "HSE06-D3(BJ)": 3.11}, "dipole_e_Å": -0.07, "other_bonds_since_the_reactants": "Si89–C127 formed"}, {"state": "intermediate 1", "is": "a minimum", "energy_eV": -3.79, "lengths_Å": {"Ta124–N101": 2.15, "N135–Si86": 1.91, "Ta124–N135": 2.41}, "bonded_neighbours_Å": {"Si86": "N97 1.63, N80 1.76, N95 1.80, N135 1.91", "N101": "Si89 1.69, Si65 1.77, Ta124 2.15", "Ta124": "N162 2.03, N153 2.06, N126 2.10, N101 2.15, N135 2.41, N144 2.49", "N135": "C134 1.50, C136 1.51, Si86 1.91, Ta124 2.41"}, "bader_charges_e": {"Si86": 3.03, "N101": -2.11, "Ta124": 2.59, "N135": -1.42, "sum over the atoms from the gas": -0.14}, "gap_eV": {"r²SCAN+rVV10": 1.87, "HSE06-D3(BJ)": 2.75}, "dipole_e_Å": 0.43, "other_bonds_since_the_reactants": "Si89–C127 and Si93–N144 formed, and Ta124–N144 parted"}, {"state": "the path's end", "is": "a minimum", "energy_eV": -2.96, "lengths_Å": {"Ta124–N101": 2.33, "N135–Si86": 1.73, "Ta124–N135": 4.21}, "bonded_neighbours_Å": {"Si86": "N97 1.63, N135 1.73, N80 1.79, N95 1.82", "N101": "Si89 1.68, Si65 1.78, Ta124 2.33", "Ta124": "N144 1.97, N162 1.98, N153 2.02, N126 2.04, N101 2.33", "N135": "C136 1.43, C134 1.45, Si86 1.73"}, "bader_charges_e": {"Si86": 3.07, "N101": -2.16, "Ta124": 2.53, "N135": -1.52, "sum over the atoms from the gas": -0.02}, "gap_eV": {"r²SCAN+rVV10": 1.83, "HSE06-D3(BJ)": 2.68}, "dipole_e_Å": 0.19, "other_bonds_since_the_reactants": "Si89–C127 formed"}]}, "structures": {"about": "Positions in Å of the reacting groups and the atoms that hold them, with the vacuum along +z. The slab is periodic in its plane, so two bonded atoms may be printed a cell apart. The minima and saddles are r²SCAN+rVV10's.", "the path's start": "Si65 5.05 9.16 11.69; N80 2.01 9.02 11.62; Si86 1.37 9.80 13.07; Si89 3.86 11.44 12.88; Si93 7.91 9.10 12.88; N95 2.16 11.41 13.15; N97 -0.26 9.91 13.02; N101 4.56 9.96 13.17; Ta124 4.07 9.65 15.62; C125 2.99 12.58 16.40; N126 3.86 11.70 15.62; C127 4.59 12.54 14.71; H128 2.33 13.15 15.73; H129 2.39 12.02 17.11; H130 3.59 13.32 16.94; H131 5.45 12.05 14.24; H132 5.04 13.44 15.16; H133 3.90 13.09 14.00; C134 1.21 8.00 15.24; N135 1.82 9.31 14.83; C136 0.98 10.29 15.61; H137 1.03 8.02 16.32; H138 1.85 7.17 14.98; H139 0.25 7.87 14.74; H140 1.21 11.31 15.32; H141 1.19 10.16 16.67; H142 -0.08 10.10 15.41; C143 6.95 8.95 15.29; N144 6.11 9.92 15.83; C145 6.86 11.14 16.16; H146 6.65 7.91 15.46; H147 8.01 9.11 15.46; H148 6.77 8.95 14.11; H149 7.65 10.90 16.88; H150 6.21 11.89 16.60; H151 7.35 11.56 15.27; C152 2.76 8.86 18.30; N153 3.57 9.81 17.56; C154 4.15 10.76 18.49; H155 2.50 8.00 17.69; H156 1.83 9.33 18.66; H157 3.30 8.50 19.19; H158 4.84 10.23 19.18; H159 4.71 11.53 17.98; H160 3.38 11.24 19.11; C161 5.12 7.30 17.26; N162 4.44 7.69 16.04; C163 4.15 6.49 15.28; H164 5.41 8.16 17.86; H165 4.49 6.64 17.87; H166 6.03 6.72 17.03; H167 5.08 5.91 15.11; H168 3.45 5.85 15.84; H169 3.72 6.71 14.31", "the saddle": "Si65 5.06 9.17 11.68; N80 2.02 9.02 11.62; Si86 1.38 9.78 13.11; Si89 3.87 11.46 12.90; Si93 7.97 9.08 12.81; N95 2.17 11.40 13.15; N97 -0.25 9.90 13.03; N101 4.61 9.98 13.15; Ta124 4.57 9.63 15.47; C125 3.27 12.43 16.48; N126 4.07 11.65 15.55; C127 4.59 12.59 14.59; H128 2.49 13.00 15.94; H129 2.79 11.80 17.22; H130 3.89 13.18 16.99; H131 5.45 12.21 14.01; H132 5.04 13.50 15.01; H133 3.78 13.14 13.99; C134 1.26 7.99 15.26; N135 1.88 9.27 14.81; C136 1.17 10.27 15.66; H137 1.26 7.97 16.35; H138 1.80 7.14 14.88; H139 0.22 7.93 14.92; H140 1.43 11.28 15.38; H141 1.46 10.11 16.70; H142 0.08 10.15 15.57; C143 7.57 9.01 15.93; N144 6.53 10.01 15.69; C145 7.15 11.31 15.94; H146 7.77 8.91 17.01; H147 8.51 9.33 15.46; H148 7.28 8.03 15.54; H149 7.72 11.28 16.88; H150 6.41 12.11 16.02; H151 7.86 11.55 15.13; C152 3.24 8.82 18.18; N153 4.09 9.73 17.44; C154 4.74 10.63 18.38; H155 2.88 8.01 17.53; H156 2.36 9.34 18.59; H157 3.77 8.37 19.03; H158 5.44 10.07 19.02; H159 5.32 11.40 17.86; H160 4.02 11.13 19.04; C161 5.44 7.12 17.03; N162 4.81 7.66 15.83; C163 4.22 6.55 15.12; H164 5.81 7.91 17.68; H165 4.73 6.50 17.59; H166 6.28 6.47 16.75; H167 4.99 5.79 14.88; H168 3.44 6.06 15.74; H169 3.77 6.86 14.18", "the path's end": "Si65 5.11 9.20 11.70; N80 1.98 9.00 11.63; Si86 1.31 9.75 13.11; Si89 3.89 11.49 12.95; Si93 7.99 9.06 12.80; N95 2.20 11.33 13.24; N97 -0.29 10.05 12.99; N101 4.83 10.11 13.20; Ta124 5.55 10.03 15.41; C125 3.52 12.13 16.70; N126 4.46 11.74 15.65; C127 4.47 12.76 14.64; H128 2.52 12.32 16.28; H129 3.43 11.36 17.45; H130 3.86 13.06 17.17; H131 5.32 12.67 13.90; H132 4.80 13.75 15.01; H133 3.48 13.10 14.22; C134 0.55 7.91 14.93; N135 1.59 8.86 14.57; C136 2.09 9.48 15.76; H137 0.99 7.08 15.50; H138 0.07 7.49 14.05; H139 -0.23 8.38 15.54; H140 2.90 10.16 15.52; H141 2.46 8.72 16.47; H142 1.32 10.07 16.30; C143 8.54 9.91 15.98; N144 7.41 10.68 15.48; C145 7.78 12.07 15.33; H146 8.68 10.10 17.05; H147 9.45 10.19 15.44; H148 8.39 8.84 15.83; H149 8.44 12.39 16.15; H150 6.92 12.73 15.27; H151 8.40 12.17 14.39; C152 4.76 8.93 18.24; N153 5.47 9.89 17.43; C154 6.00 10.94 18.28; H155 4.35 8.13 17.64; H156 3.92 9.41 18.77; H157 5.41 8.50 19.01; H158 6.73 10.52 18.99; H159 6.50 11.72 17.70; H160 5.21 11.42 18.88; C161 6.36 7.21 16.23; N162 5.48 8.05 15.44; C163 4.32 7.28 15.01; H164 7.03 7.80 16.85; H165 5.78 6.55 16.89; H166 6.95 6.56 15.56; H167 4.65 6.42 14.43; H168 3.76 6.91 15.88; H169 3.64 7.87 14.40"}, "notes_on_the_results": {"doubts": ["In the lowest product three of the Ta's four amides bridge to Si, with Ta–N stretched to between 2.41 and 2.60 Å.", "Off the path, the search met a minimum at -4.30 eV in r²SCAN+rVV10, in which bonds have already changed (Ta124–N126 parted). So there may be an easier way, and no value counts from it.", "Ta124–N135 parted between intermediate 1 and the path's end, where no saddle was located, so the saddles given are those of other parts of the step.", "By intermediate 1, Si93–N144 formed, and Ta124–N144 parted too. The equation doesn't show that, and the energies include it.", "At the saddle none of the step's own bonds is clearly forming or breaking: each is either well beyond a bond's length or little changed by the unstable mode, in which H150 moves most. So it's either a very loose saddle or that of another motion on the way, such as a group's turning. Values that rest on it are this path's, and a better path may lie lower."]}, "run_times": ["search for the step's paths with the learned potential PET-MAD and D3(BJ) (169 atoms): 32,216 s on 16 vCPUs (AMD EPYC).", "first guesses at the step's saddles with the learned potential PET-MAD and D3(BJ) (169 atoms): 1,258 s on 16 vCPUs (AMD EPYC).", "searches for saddles and their ends with a learned potential, and not DFT, 3 runs (169 atoms): 42 to 745 s each on one shared H100.", "turning groups about their bonds, with no energies: 4 s on 4 vCPUs (Intel Xeon).", "relaxations with a learned potential, and not DFT, 2 runs (169 atoms): 54 to 97 s each on one shared H100.", "checks of the proposed structures with the learned potential PET-MAD and D3(BJ), 2 runs (169 atoms): 36 to 317 s each on 8 vCPUs (AMD EPYC, Intel Xeon).", "r²SCAN+rVV10 relaxation in VASP, with the learned potential PET-MAD choosing the steps, 9 runs (123 to 169 atoms): 441 to 2,462 s each on 32 vCPUs (AMD EPYC, Intel Xeon).", "r²SCAN+rVV10 single point in VASP, after a rough start in RPBE, 14 runs (123 to 169 atoms): 255 to 2,682 s each on 32 vCPUs (AMD EPYC, Intel Xeon).", "r²SCAN+rVV10 relaxation of a molecule in VASP, with the learned potential PET-MAD choosing the steps (46 atoms): 4,478 s on 8 vCPUs (AMD EPYC).", "r²SCAN+rVV10 single point of a molecule in VASP, after a rough start in RPBE (46 atoms): 8,019 s on 8 vCPUs (AMD EPYC).", "r²SCAN+rVV10 search for saddles and their ends in VASP, with the learned potential PET-MAD choosing the steps (169 atoms): 24,365 s on 32 vCPUs (AMD EPYC).", "search for the lowest product with the learned potential PET-MAD and D3(BJ) (169 atoms): 1,464 s on 16 vCPUs (AMD EPYC).", "r²SCAN+rVV10 relaxation in VASP, by a preconditioned L-BFGS (169 atoms): 2,006 s on 32 vCPUs (AMD EPYC).", "rev-vdW-DF2 single point in VASP, after a rough start in RPBE, 6 runs (123 to 169 atoms): 231 to 973 s each on 16 vCPUs (AMD EPYC, Intel Xeon).", "RPBE single point in VASP, after a rough start in RPBE, 6 runs (123 to 169 atoms): 143 to 709 s each on 16 vCPUs (AMD EPYC, Intel Xeon).", "HSE06-D3(BJ) single point in VASP, after a rough start in RPBE, 6 runs (123 to 169 atoms): 340 to 6,498 s each on 32 vCPUs (AMD EPYC, Intel Xeon).", "rev-vdW-DF2 single point of a molecule in VASP, after a rough start in RPBE (46 atoms): 3,005 s on 8 vCPUs (AMD EPYC).", "RPBE single point of a molecule in VASP, after a rough start in RPBE (46 atoms): 2,698 s on 8 vCPUs (Intel Xeon).", "HSE06-D3(BJ) single point of a molecule in VASP, after a rough start in RPBE (46 atoms): 326 s on 8 vCPUs (AMD EPYC).", "r²SCAN+rVV10 force constants by finite differences in VASP, 5 runs (123 to 169 atoms): 2,953 to 12,303 s each on 32 vCPUs (AMD EPYC, Intel Xeon).", "r²SCAN+rVV10 force constants by finite differences in VASP (46 atoms): 5,676 s on 8 vCPUs (AMD EPYC)."]}